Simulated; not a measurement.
{"formula": "Ti4Ir2Zn3", "space_group": "C2/m", "property": "electric field gradients and quadrupole couplings", "method": {"name": "r²SCAN", "program": "dft", "known_error": "These runs use's own PAW data, which differ from the ground state's."}, "notes": ["The gradients are for atoms at rest. Vzz is the tensor's principal value of largest size. A coupling is the size of eQVzz/h, for the isotope's tabulated quadrupole moment Q (Stone, IAEA, INDC(NDS)-0833, 2021). A site's number counts its element's sites in the structure's order.", "Spin–orbit coupling is left out, which can move the gradients at and beside Ir. In our tests it moved some heavy elements' by next to nothing, and Bi's in Bi₂Se₃ by over half."], "structure": {"cell": {"a": 7.438, "b": 4.31, "c": 8.704, "beta": 90.77}, "sites": [["Ti", "4i", 0.0023, 0, 0.6721], ["Ti", "4i", 0.3348, 0, 0.1158], ["Ir", "4i", 0.3295, 0, 0.8178], ["Zn", "2a", 0, 0, 0], ["Zn", "4i", 0.3334, 0, 0.5082]], "relaxed_in": "r²SCAN", "starting_structure": "a calculated one from the Alexandria database"}, "values": {"sites": {"Ti1": {"Vzz_1e21_V_per_m2": -6.05, "asymmetry": 0.09, "isotope": "49Ti", "quadrupole_coupling_size_MHz": 36.1, "highest_NQR_line_MHz": 7.73}, "Ti2": {"Vzz_1e21_V_per_m2": 2.79, "asymmetry": 0.31, "isotope": "49Ti", "quadrupole_coupling_size_MHz": 16.6, "highest_NQR_line_MHz": 3.53}, "Ir": {"Vzz_1e21_V_per_m2": 10.5, "asymmetry": 0.18, "Vzz_axis": "along its bonds to Ti and Zn", "isotope": "191Ir", "quadrupole_coupling_size_MHz": 208, "highest_NQR_line_MHz": 105}, "Zn1": {"Vzz_1e21_V_per_m2": -0.93, "asymmetry": 0.15, "isotope": "67Zn", "quadrupole_coupling_size_MHz": 2.74, "highest_NQR_line_MHz": 0.817}, "Zn2": {"Vzz_1e21_V_per_m2": 3.63, "asymmetry": 0.05, "isotope": "67Zn", "quadrupole_coupling_size_MHz": 10.7, "highest_NQR_line_MHz": 3.21}}}, "ground_state": {"method": "r²SCAN", "program": "dft", "energy_above_hull_meV_per_atom": 82, "magnetic_order": "none"}, "notes_on_the_results": {"notes": ["By Löwdin's projections in the DFT code, Ir's d orbitals hold 8.07 electrons, and dxy + dx²−y² − (dxz + dyz)/2 − dz² is −0.02, with z along the axis of Vzz. These counts move charge from anions to cations, so they compare only between sites with like neighbours, and to about 0.03 electron. A positive imbalance makes Vzz more positive, but uneven p orbitals, which aren't counted, often outweigh it.", "The gradient at Ir is less sure than the known error says.", "At Ti1, Ti2, Zn1 and Zn2, a coarser mesh of k-points may change the gradient by up to a quarter, or by 0.04 × 10²¹ V/m² where it is small."]}, "run_times": {"this_property": ["r²SCAN single point with electric field gradients (9 atoms, 2,888 k-points): 38 s on 16 vCPUs (Intel Xeon).", "r²SCAN single point with electric field gradients on a coarser k-mesh as a check (9 atoms, 1,350 k-points): 62 s on 4 vCPUs (Intel Xeon).", "r²SCAN single point (9 atoms, 720 k-points): 16 s on 16 vCPUs (AMD EPYC).", "Together these used 19 vCPU-minutes."]}}